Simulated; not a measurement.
{"material": "amorphous Al₀.₉Hf₀.₁O₁.₅₅ on monolayer MoTe₂", "family": "amorphous insulators on monolayer channels", "design": {"channel": "MoTe2", "host": "Al", "guest": "Hf", "share": 0.1, "nitrogen": 0}, "what": "one periodic stack of amorphous Al₀.₉Hf₀.₁O₁.₅₅ and monolayer MoTe₂, with two interfaces", "formula": "Al58Hf6Mo12H8O103Te24", "method": "A stack is periodic, with one perfect trigonal prismatic sheet of 12 formula units between the two faces of a film of the insulator. The film was melted and quenched alone by the learned potential PET-MAD, with every mass set to 25 u, and four hydrogens on each face, which extra anions balance (two H₂O in an oxide). Restraints kept it within 21 Å, the anions apart, and each hydrogen on an anion near its face. That potential, with D3's dispersion, laid the sheet on the film and set the stack's height. Then r²SCAN+rVV10 relaxed its atoms for up to about eight steps at Γ, and r²SCAN at one other k-point lined up the sheet and the film's middle by the potentials at their atoms. The insulator's edges are medians over 6 cells of the glass alone, which PET-MAD quenched and r²SCAN relaxed. They are from PBE0 with 1/ε∞ of exact exchange, in one snapshot of PET-MAD's zero-point and 300 K vibrations. The sheet is cut from the 2H crystal, as r²SCAN+rVV10 relaxes that. Its edges are the free sheet's in HSE06, each moved as spin–orbit coupling moves r²SCAN's. The code is our DFT code, but for the crystal, the spin–orbit shifts and the glass's ε∞, which are VASP's.", "check_against_measurements": {"summary": "This method failed its check, against 20 barriers for holes by photoemission on MoS₂ and WS₂ of one or more layers. A change of insulator was 1.31 eV off (root mean square), where 0.5 was allowed and predicting no change gives 1.28. The values were 1.0 eV off, and the worst, one each of TiO₂ and ZnO, 2.5 eV. Three changes of channel on silica were 0.95 eV off, against 0.57. Six conduction edges by internal photoemission were from 0.4 eV too low to 1.4 eV too high. These figures are from before hydrogen was tethered to the anions in the melt. The channel's gap, which the barrier for electrons subtracts, is unchecked, as are the density, the permittivity and the bonds.", "properties": {}}, "caveats": ["The barriers rest on the dipoles of the film's faces, which the potential and the assumed amount of hydrogen set, and the standard errors leave that out. The potential feels no long-range field, and nothing keeps a film unpolarised. So a stack's barriers are for the film's middle, between faces whose own can differ by 2 eV. An insulator that is grown on a sheet may meet it quite differently, and its screening of the sheet's gap isn't included.", "A stack has a gap if r²SCAN gives it over 0.3 eV at its one k-point. The others are averaged in, and the mean is unsound if they are the majority.", "By our own rule, a cell is partly crystallised if its cations' strongest Bragg peak is over half a perfect crystal's. Glassy ones have 0.15 to 0.4 of it, and some lie between.", "The hybrid's gaps of these glasses can miss those of real films by about 2 eV either way. Silica's is 9.9 eV against a measured 8.9 (Afanas'ev and Stesmans, 2000).", "The quick quench leaves defects in some films, such as molecules of water, or silicon with under four anions."], "this_stack": {"electron_barrier_ev": 0.719, "hole_barrier_ev": 5.015, "r2scan_gap_at_one_k_point_ev": 1.49}, "mean_of_all_stacks": {"electron_barrier_ev": 1.473, "hole_barrier_ev": 4.26, "percent_with_a_gap": 100.0}, "partly_crystallised": false, "strongest_bragg_peak_of_the_cations": 0.168, "closest_pair_across_without_hydrogen": {"atoms": "Te–O", "angstrom": 3.16}, "hydrogens_on_no_anion": 0, "oxygens_with_two_or_more_hydrogens": 0, "quench_ps": 14.4, "structure_from_learned_potential": {"lattice_angstrom": [[12.271, 0.0, 0.0], [-6.135, 10.627, 0.0], [0.0, 0.0, 25.395]], "sites_fractional": [["Mo", 0.1825, 0.6859, 0.0739], ["Te", 0.8502, 0.3534, 0.0027], ["Te", 0.8475, 0.3525, 0.143], ["Mo", 0.3499, 0.0224, 0.0735], ["Te", 0.0168, 0.6866, 0.003], ["Te", 0.0169, 0.6867, 0.145], ["Mo", 0.1825, 0.1853, 0.0734], ["Te", 0.8497, 0.8513, 0.0027], ["Te", 0.8492, 0.853, 0.1446], ["Mo", 0.3486, 0.5191, 0.0733], ["Te", 0.0168, 0.1866, 0.0025], ["Te", 0.015, 0.1844, 0.1438], ["Mo", 0.5188, 0.8531, 0.0721], ["Te", 0.1821, 0.5193, 0.0029], ["Te", 0.1823, 0.5197, 0.1447], ["Mo", 0.5161, 0.3528, 0.0734], ["Te", 0.1816, 0.0188, 0.0027], ["Te", 0.1828, 0.0197, 0.1451], ["Mo", 0.6822, 0.6857, 0.0734], ["Te", 0.3487, 0.3519, 0.0027], ["Te", 0.349, 0.3524, 0.1442], ["Mo", 0.8501, 0.0189, 0.0725], ["Te", 0.5152, 0.6841, 0.002], ["Te", 0.5155, 0.6861, 0.1438], ["Mo", 0.6821, 0.1854, 0.0723], ["Te", 0.3492, 0.8547, 0.0043], ["Te", 0.3538, 0.8556, 0.1423], ["Mo", 0.8495, 0.5206, 0.0732], ["Te", 0.5158, 0.1868, 0.0021], ["Te", 0.5177, 0.1867, 0.1442], ["Mo", 0.0166, 0.8528, 0.074], ["Te", 0.6824, 0.5194, 0.0026], ["Te", 0.6828, 0.5195, 0.1444], ["Mo", 0.0162, 0.3527, 0.0736], ["Te", 0.6841, 0.0194, 0.0014], ["Te", 0.6837, 0.0193, 0.143], ["Al", 0.3529, 0.6813, 0.6713], ["O", 0.5336, 0.8715, 0.462], ["Al", 0.8912, 0.2152, 0.2888], ["O", 0.9493, 0.4683, 0.3755], ["Al", 0.4983, 0.6798, 0.3141], ["Al", 0.2365, 0.3907, 0.666], ["O", 0.247, 0.9039, 0.6952], ["Al", 0.5601, 0.4479, 0.476], ["O", 0.3796, 0.9689, 0.5099], ["Al", 0.8601, 0.1804, 0.4778], ["O", 0.2986, 0.8357, 0.8002], ["O", 0.8798, 0.9115, 0.3113], ["O", 0.5459, 0.0101, 0.2493], ["Al", 0.7266, 0.4796, 0.6137], ["O", 0.7245, 0.9457, 0.73], ["Al", 0.5964, 0.2019, 0.7617], ["Al", 0.0399, 0.0138, 0.6603], ["Al", 0.9907, 0.29, 0.6704], ["O", 0.3568, 0.4359, 0.7198], ["Al", 0.9386, 0.9882, 0.4623], ["O", 0.8765, 0.0641, 0.8154], ["O", 0.9219, 0.1886, 0.5482], ["Hf", 0.0939, 0.4753, 0.7707], ["O", 0.4197, 0.2972, 0.3485], ["O", 0.6342, 0.1895, 0.6949], ["O", 0.6902, 0.3193, 0.5956], ["Hf", 0.3827, 0.5116, 0.5644], ["Al", 0.8448, 0.9355, 0.7786], ["O", 0.6327, 0.3527, 0.7705], ["Al", 0.8293, 0.9922, 0.5532], ["Al", 0.62, 0.8231, 0.5049], ["O", 0.7654, 0.2519, 0.5023], ["O", 0.1416, 0.0968, 0.5969], ["Al", 0.6435, 0.697, 0.5966], ["Al", 0.3962, 0.5541, 0.768], ["Al", 0.6336, 0.954, 0.2805], ["O", 0.6514, 0.7723, 0.4428], ["O", 0.3213, 0.9579, 0.3176], ["Al", 0.9923, 0.8043, 0.4072], ["O", 0.0513, 0.767, 0.7526], ["O", 0.9718, 0.3361, 0.8103], ["O", 0.0192, 0.4966, 0.5276], ["Al", 0.4022, 0.4224, 0.3699], ["O", 0.88, 0.1883, 0.7161], ["O", 0.277, 0.5663, 0.8035], ["O", 0.982, 0.0068, 0.5318], ["Al", 0.2941, 0.1813, 0.6287], ["Al", 0.5844, 0.8401, 0.3991], ["O", 0.7142, 0.5862, 0.482], ["Al", 0.3062, 0.0664, 0.7194], ["O", 0.7164, 0.7716, 0.7772], ["O", 0.6282, 0.9712, 0.3551], ["O", 0.8676, 0.6711, 0.3763], ["Hf", 0.8631, 0.3536, 0.5641], ["Al", 0.0658, 0.1765, 0.5662], ["O", 0.1944, 0.1065, 0.6899], ["Hf", 0.7172, 0.6654, 0.4086], ["O", 0.8765, 0.5235, 0.5818], ["O", 0.018, 0.3197, 0.4508], ["O", 0.2182, 0.9177, 0.5894], ["O", 0.5742, 0.1069, 0.4335], ["Al", 0.6463, 0.2585, 0.4608], ["Al", 0.7118, 0.1047, 0.7115], ["O", 0.3214, 0.8634, 0.4247], ["O", 0.9461, 0.8869, 0.821], ["O", 0.183, 0.6018, 0.4262], ["O", 0.5532, 0.7932, 0.2667], ["O", 0.4345, 0.0925, 0.7684], ["O", 0.8032, 0.2658, 0.3297], ["Al", 0.9539, 0.5315, 0.6626], ["Al", 0.2158, 0.8565, 0.4794], ["Hf", 0.3171, 0.1885, 0.4943], ["Al", 0.0497, 0.909, 0.7678], ["O", 0.7971, 0.0586, 0.2731], ["O", 0.715, 0.3638, 0.4111], ["O", 0.1012, 0.9287, 0.3699], ["O", 0.8122, 0.5295, 0.6756], ["O", 0.4069, 0.1595, 0.6665], ["O", 0.1835, 0.7216, 0.5226], ["O", 0.5118, 0.0639, 0.6028], ["Al", 0.1059, 0.2034, 0.3688], ["Al", 0.5626, 0.2143, 0.6392], ["O", 0.3199, 0.1302, 0.4239], ["O", 0.909, 0.0243, 0.6251], ["O", 0.5128, 0.5684, 0.6267], ["O", 0.4188, 0.1745, 0.2706], ["O", 0.3706, 0.1669, 0.5676], ["Al", 0.1359, 0.8326, 0.6433], ["O", 0.6894, 0.4204, 0.3064], ["O", 0.9781, 0.7593, 0.5413], ["O", 0.6901, 0.7938, 0.6554], ["O", 0.2088, 0.0055, 0.7826], ["O", 0.8108, 0.0119, 0.4814], ["O", 0.148, 0.1238, 0.3207], ["Al", 0.296, 0.7341, 0.386], ["O", 0.3463, 0.0096, 0.8829], ["Al", 0.3711, 0.0227, 0.5709], ["O", 0.0121, 0.2606, 0.3409], ["Al", 0.9566, 0.6161, 0.7803], ["O", 0.721, 0.6078, 0.5843], ["O", 0.973, 0.3203, 0.239], ["O", 0.5845, 0.3894, 0.6593], ["O", 0.0189, 0.8727, 0.6339], ["O", 0.426, 0.4114, 0.5151], ["O", 0.6997, 0.1432, 0.7806], ["Al", 0.688, 0.461, 0.7209], ["Al", 0.0359, 0.9485, 0.3098], ["O", 0.1814, 0.2465, 0.5126], ["O", 0.2346, 0.7568, 0.2409], ["Al", 0.8158, 0.7035, 0.5291], ["O", 0.8038, 0.5907, 0.7872], ["Al", 0.3294, 0.9914, 0.817], ["O", 0.0704, 0.7387, 0.4398], ["O", 0.7587, 0.8118, 0.5467], ["Al", 0.2553, 0.6914, 0.8347], ["Al", 0.2086, 0.7839, 0.7412], ["O", 0.5377, 0.5018, 0.4134], ["O", 0.0742, 0.6707, 0.6304], ["Al", 0.0307, 0.6466, 0.5579], ["O", 0.2475, 0.4946, 0.5068], ["O", 0.1667, 0.7106, 0.3442], ["O", 0.8072, 0.1775, 0.4132], ["O", 0.434, 0.7333, 0.3682], ["O", 0.1207, 0.3841, 0.7117], ["Al", 0.6759, 0.616, 0.7874], ["O", 0.4653, 0.6883, 0.7253], ["O", 0.0852, 0.8692, 0.2692], ["Al", 0.7868, 0.4028, 0.3503], ["O", 0.3384, 0.3453, 0.6303], ["O", 0.557, 0.1605, 0.337], ["Al", 0.9388, 0.3147, 0.3873], ["O", 0.4146, 0.5212, 0.3199], ["O", 0.4437, 0.8145, 0.6353], ["Al", 0.4631, 0.0607, 0.2837], ["O", 0.6553, 0.7409, 0.3467], ["O", 0.8897, 0.8286, 0.4488], ["O", 0.1758, 0.9814, 0.499], ["Al", 0.6289, 0.7724, 0.7207], ["Al", 0.1732, 0.3508, 0.4653], ["Al", 0.6687, 0.1316, 0.3729], ["O", 0.095, 0.2741, 0.6268], ["O", 0.5144, 0.5616, 0.8159], ["Al", 0.7767, 0.9582, 0.6632], ["Al", 0.5613, 0.9518, 0.6083], ["Al", 0.081, 0.9349, 0.5595], ["Al", 0.5407, 0.2926, 0.3116], ["Al", 0.1668, 0.5792, 0.4953], ["O", 0.9593, 0.9535, 0.7256], ["O", 0.0888, 0.6177, 0.8177], ["O", 0.327, 0.7099, 0.8935], ["O", 0.9728, 0.5175, 0.7325], ["Al", 0.4642, 0.9634, 0.4572], ["O", 0.9395, 0.3841, 0.6399], ["Al", 0.8629, 0.1858, 0.7916], ["O", 0.6568, 0.9383, 0.5589], ["O", 0.6085, 0.5527, 0.7253], ["O", 0.531, 0.2929, 0.4845], ["O", 0.5214, 0.6803, 0.544], ["O", 0.6944, 0.0368, 0.6487], ["Hf", 0.2933, 0.1001, 0.3482], ["Al", 0.0594, 0.6202, 0.3948], ["O", 0.2871, 0.5382, 0.6319], ["Al", 0.1876, 0.8202, 0.2911], ["Al", 0.4829, 0.454, 0.6743], ["O", 0.0355, 0.1059, 0.4215], ["O", 0.2442, 0.341, 0.4034], ["O", 0.2304, 0.6658, 0.7145], ["H", 0.7336, 0.8, 0.3258], ["H", 0.8571, 0.9718, 0.2956], ["H", 0.3119, 0.7561, 0.2464], ["H", 0.0461, 0.3975, 0.2493], ["H", 0.5019, 0.5824, 0.8513], ["H", 0.3467, 0.7833, 0.9143], ["H", 0.4156, 0.0717, 0.9032], ["H", 0.9782, 0.943, 0.8508]]}, "structure_after_r2scan": {"lattice_angstrom": [[12.271, 0.0, 0.0], [-6.135, 10.627, 0.0], [0.0, 0.0, 25.395]], "sites_fractional": [["Mo", 0.2148, 0.7121, 0.0648], ["Te", 0.8887, 0.3856, 0.9958], ["Te", 0.8866, 0.388, 0.1321], ["Mo", 0.3892, 0.0615, 0.0649], ["Te", 0.0577, 0.7208, 0.9915], ["Te", 0.0543, 0.7189, 0.1364], ["Mo", 0.2163, 0.2141, 0.0644], ["Te", 0.8898, 0.8867, 0.9956], ["Te", 0.8887, 0.8858, 0.1322], ["Mo", 0.3883, 0.559, 0.0643], ["Te", 0.0558, 0.2205, 0.9924], ["Te", 0.0553, 0.218, 0.1366], ["Mo", 0.5643, 0.8866, 0.0644], ["Te", 0.2191, 0.5499, 0.9934], ["Te", 0.2213, 0.5522, 0.1372], ["Mo", 0.5623, 0.3869, 0.0639], ["Te", 0.2223, 0.0547, 0.9928], ["Te", 0.2213, 0.0529, 0.137], ["Mo", 0.7156, 0.7131, 0.0634], ["Te", 0.3887, 0.3869, 0.996], ["Te", 0.3896, 0.3867, 0.1328], ["Mo", 0.8892, 0.0593, 0.0639], ["Te", 0.5546, 0.7188, 0.9919], ["Te", 0.5562, 0.719, 0.1364], ["Mo", 0.7153, 0.2129, 0.064], ["Te", 0.3898, 0.8875, 0.9989], ["Te", 0.3904, 0.887, 0.1323], ["Mo", 0.8887, 0.5604, 0.0628], ["Te", 0.5554, 0.2198, 0.9923], ["Te", 0.5565, 0.221, 0.1368], ["Mo", 0.0625, 0.8862, 0.0641], ["Te", 0.7215, 0.5532, 0.9912], ["Te", 0.7231, 0.5539, 0.1357], ["Mo", 0.0597, 0.3847, 0.0652], ["Te", 0.7226, 0.0529, 0.9918], ["Te", 0.7235, 0.0536, 0.1365], ["Al", 0.3422, 0.6733, 0.6733], ["O", 0.5244, 0.8639, 0.4644], ["Al", 0.8856, 0.2092, 0.2902], ["O", 0.9422, 0.4626, 0.3775], ["Al", 0.4892, 0.6726, 0.316], ["Al", 0.2266, 0.3841, 0.6686], ["O", 0.2326, 0.8934, 0.6962], ["Al", 0.5529, 0.4393, 0.4783], ["O", 0.3697, 0.9603, 0.5114], ["Al", 0.8539, 0.1745, 0.4796], ["O", 0.2889, 0.829, 0.8012], ["O", 0.875, 0.9054, 0.3156], ["O", 0.5476, 0.0094, 0.252], ["Al", 0.7164, 0.4694, 0.6129], ["O", 0.7136, 0.9399, 0.7312], ["Al", 0.5873, 0.1938, 0.7641], ["Al", 0.0294, 0.0054, 0.6626], ["Al", 0.9815, 0.2846, 0.673], ["O", 0.3481, 0.4293, 0.7221], ["Al", 0.9308, 0.9825, 0.4632], ["O", 0.863, 0.0533, 0.8174], ["O", 0.9139, 0.1811, 0.5504], ["Hf", 0.0846, 0.4668, 0.7759], ["O", 0.4113, 0.2893, 0.3505], ["O", 0.6239, 0.1811, 0.6967], ["O", 0.6811, 0.3084, 0.5986], ["Hf", 0.3717, 0.5015, 0.5664], ["Al", 0.8353, 0.9261, 0.7813], ["O", 0.6285, 0.3468, 0.7707], ["Al", 0.8201, 0.9826, 0.5543], ["Al", 0.6082, 0.813, 0.5072], ["O", 0.7567, 0.2429, 0.5049], ["O", 0.1304, 0.0882, 0.5991], ["Al", 0.6311, 0.6898, 0.5992], ["Al", 0.3879, 0.5467, 0.771], ["Al", 0.6296, 0.9474, 0.2823], ["O", 0.6402, 0.7618, 0.446], ["O", 0.3205, 0.9507, 0.3214], ["Al", 0.9832, 0.7984, 0.4076], ["O", 0.0422, 0.7582, 0.7567], ["O", 0.9633, 0.3261, 0.8142], ["O", 0.0158, 0.4885, 0.5324], ["Al", 0.395, 0.4147, 0.3725], ["O", 0.8714, 0.1826, 0.7186], ["O", 0.2678, 0.5578, 0.8056], ["O", 0.9727, 0.9987, 0.5332], ["Al", 0.2836, 0.1736, 0.6299], ["Al", 0.5772, 0.8318, 0.4013], ["O", 0.7054, 0.5789, 0.4851], ["Al", 0.2954, 0.0571, 0.7202], ["O", 0.7067, 0.7632, 0.7774], ["O", 0.621, 0.9635, 0.3583], ["O", 0.8585, 0.663, 0.3779], ["Hf", 0.8543, 0.3473, 0.5655], ["Al", 0.0563, 0.1695, 0.5688], ["O", 0.1847, 0.0994, 0.6916], ["Hf", 0.7091, 0.6577, 0.4108], ["O", 0.8534, 0.5123, 0.5715], ["O", 0.0105, 0.3152, 0.4532], ["O", 0.2067, 0.9089, 0.5911], ["O", 0.5667, 0.0998, 0.4354], ["Al", 0.6383, 0.2507, 0.4629], ["Al", 0.7033, 0.098, 0.7135], ["O", 0.3124, 0.8561, 0.4263], ["O", 0.9355, 0.8781, 0.823], ["O", 0.1755, 0.5974, 0.4278], ["O", 0.5471, 0.7869, 0.2697], ["O", 0.4251, 0.0839, 0.7664], ["O", 0.7979, 0.2605, 0.3323], ["Al", 0.9491, 0.5233, 0.6697], ["Al", 0.2056, 0.849, 0.4801], ["Hf", 0.3076, 0.1811, 0.4948], ["Al", 0.0412, 0.9011, 0.7712], ["O", 0.7932, 0.0502, 0.2787], ["O", 0.7103, 0.3596, 0.4148], ["O", 0.0944, 0.924, 0.3721], ["O", 0.8029, 0.5146, 0.6746], ["O", 0.3955, 0.1492, 0.6668], ["O", 0.171, 0.7142, 0.5236], ["O", 0.5003, 0.0544, 0.6039], ["Al", 0.0997, 0.1981, 0.3707], ["Al", 0.5517, 0.2035, 0.6406], ["O", 0.3126, 0.1237, 0.4249], ["O", 0.8988, 0.0155, 0.6269], ["O", 0.5009, 0.5611, 0.6292], ["O", 0.4101, 0.1647, 0.2742], ["O", 0.3586, 0.1579, 0.5688], ["Al", 0.122, 0.8214, 0.6442], ["O", 0.6805, 0.4152, 0.3103], ["O", 0.9678, 0.7534, 0.5428], ["O", 0.6779, 0.787, 0.6575], ["O", 0.2011, 0.998, 0.7844], ["O", 0.8029, 0.0056, 0.4831], ["O", 0.1418, 0.1192, 0.3229], ["Al", 0.2885, 0.7287, 0.3865], ["O", 0.3777, 0.023, 0.8792], ["Al", 0.3592, 0.0139, 0.5721], ["O", 0.0065, 0.2558, 0.3431], ["Al", 0.9489, 0.61, 0.7876], ["O", 0.7085, 0.6005, 0.5886], ["O", 0.9598, 0.3071, 0.2383], ["O", 0.5722, 0.3803, 0.6596], ["O", 0.0078, 0.8649, 0.6354], ["O", 0.4186, 0.4045, 0.5171], ["O", 0.6909, 0.1365, 0.7824], ["Al", 0.6753, 0.4473, 0.7188], ["Al", 0.0312, 0.9445, 0.3112], ["O", 0.1737, 0.2427, 0.5163], ["O", 0.2435, 0.7638, 0.2397], ["Al", 0.8038, 0.6914, 0.5335], ["O", 0.7995, 0.5889, 0.7951], ["Al", 0.3254, 0.9866, 0.8172], ["O", 0.0612, 0.7324, 0.4403], ["O", 0.7485, 0.8025, 0.5487], ["Al", 0.252, 0.6874, 0.8372], ["Al", 0.1979, 0.776, 0.7432], ["O", 0.5304, 0.4925, 0.416], ["O", 0.0538, 0.6575, 0.631], ["Al", 0.0161, 0.6359, 0.5578], ["O", 0.2404, 0.4894, 0.5085], ["O", 0.1601, 0.7043, 0.3442], ["O", 0.8006, 0.1721, 0.4155], ["O", 0.4262, 0.7263, 0.3707], ["O", 0.1114, 0.3807, 0.7143], ["Al", 0.6695, 0.6077, 0.7894], ["O", 0.4545, 0.6799, 0.7276], ["O", 0.0904, 0.8731, 0.2718], ["Al", 0.779, 0.3968, 0.353], ["O", 0.3278, 0.3378, 0.6321], ["O", 0.5535, 0.1567, 0.3392], ["Al", 0.9311, 0.3088, 0.3886], ["O", 0.4072, 0.5144, 0.3234], ["O", 0.4363, 0.8078, 0.6382], ["Al", 0.46, 0.0545, 0.2858], ["O", 0.6471, 0.7346, 0.3501], ["O", 0.8803, 0.8244, 0.4478], ["O", 0.1672, 0.9749, 0.5007], ["Al", 0.6179, 0.7678, 0.7229], ["Al", 0.1648, 0.3443, 0.4676], ["Al", 0.6629, 0.1242, 0.3746], ["O", 0.085, 0.2662, 0.6301], ["O", 0.5077, 0.554, 0.8172], ["Al", 0.7655, 0.9512, 0.6643], ["Al", 0.5522, 0.9445, 0.61], ["Al", 0.0709, 0.9279, 0.5609], ["Al", 0.5329, 0.2861, 0.3135], ["Al", 0.1584, 0.5728, 0.4969], ["O", 0.9509, 0.9453, 0.7285], ["O", 0.0834, 0.6111, 0.8224], ["O", 0.3468, 0.7213, 0.8897], ["O", 0.9623, 0.5101, 0.7386], ["Al", 0.4553, 0.9562, 0.4585], ["O", 0.9309, 0.3799, 0.6423], ["Al", 0.8521, 0.177, 0.7951], ["O", 0.6481, 0.9292, 0.5614], ["O", 0.6028, 0.543, 0.7268], ["O", 0.5227, 0.2839, 0.4874], ["O", 0.5101, 0.6719, 0.5468], ["O", 0.6862, 0.0327, 0.6499], ["Hf", 0.2866, 0.0921, 0.3482], ["Al", 0.0522, 0.6151, 0.395], ["O", 0.2764, 0.5307, 0.634], ["Al", 0.1893, 0.8172, 0.2905], ["Al", 0.473, 0.4473, 0.6763], ["O", 0.0306, 0.1048, 0.4249], ["O", 0.2384, 0.3344, 0.4068], ["O", 0.2179, 0.6579, 0.7153], ["H", 0.725, 0.7914, 0.3289], ["H", 0.8504, 0.9654, 0.3001], ["H", 0.3258, 0.7727, 0.2404], ["H", 0.0396, 0.3824, 0.2426], ["H", 0.4954, 0.5683, 0.8537], ["H", 0.3753, 0.7974, 0.9101], ["H", 0.3644, 0.0709, 0.9058], ["H", 0.9562, 0.9143, 0.8578]]}, "definitions": "The barrier for holes is the channel's valence edge less the insulator's, and that for electrons is the insulator's conduction edge less the channel's. By our own rule, the glass's valence edge passes over one filled level for every 20 anions, which in oxides usually puts it 0.2 to 0.7 eV under the highest, and with nitrogen can put it further. Its conduction edge passes over up to as many empty levels that are spread over fewer than ten atoms.", "run_times": ["r²SCAN and HSE06 on the channel in our DFT code, 2 runs (3 to 12 atoms): 17 to 235 s each on 16 vCPUs (AMD EPYC, Intel Xeon).", "melt, quench and vibrations of the glass with PET-MAD, 6 runs (120 atoms): 1,011 to 3,952 s each on 4 vCPUs (AMD EPYC, Intel Xeon).", "r²SCAN relaxation of the glass in our DFT code, 6 runs (120 atoms): 106 to 282 s each on 16 vCPUs (AMD EPYC, Intel Xeon).", "levels of the glass in our DFT code, once with HSE06 and twice with dielectric-dependent PBE0, 6 runs (120 atoms): 231 to 403 s each on 16 vCPUs (AMD EPYC, Intel Xeon).", "melt and quench of the film with PET-MAD, 16 runs (175 atoms): 2,437 to 3,177 s each on 4 vCPUs (AMD EPYC).", "relaxation of the sheet on the film with PET-MAD and D3, 16 runs (211 atoms): 517 to 1,259 s each on 4 vCPUs (AMD EPYC).", "r²SCAN+rVV10 relaxation of the stack in our DFT code, 16 runs (211 atoms): 103 to 193 s each on 16 vCPUs (AMD EPYC, Intel Xeon)."]}